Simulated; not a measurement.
{"formula": "K2ScHBr6", "space_group": "P-1", "property": "spin–orbit splittings at the band edges", "method": {"name": "r²SCAN with spin–orbit coupling", "program": "dft", "known_error": "In our tests on 11 semiconductors with no atom heavier than tellurium, r²SCAN's split-off energies were typically 5% under the measured ones (in Carrier and Wei, arXiv:cond-mat/0403409), while its gaps are usually too narrow, and its spin splittings have had only one test against measurement (Sakano et al., arXiv:1205.3005)."}, "notes": ["The bands, and so the gap, were made self-consistent with spin–orbit coupling, with no atom moved.", "The crystal has an inversion, which with time reversal keeps every level twofold, so no band's spins are split.", "The remaining notes are on the crystal's structure and ground state.", "The gap of a halide in r²SCAN+rVV10 is typically 25 to 35% too narrow, by our tests."], "caution": "The crystal's structure or ground state is in some doubt; see the notes after the results.", "values": {"r²SCAN_gap_without_the_coupling_eV": 3.51, "r²SCAN_gap_with_the_coupling_eV": 3.47, "valence_top_at": "Γ", "conduction_bottom_at": "Γ", "valence_spin_splitting_meV": 0, "valence_spin_splitting_coefficient_α_eV_Å": 0, "conduction_spin_splitting_meV": 0, "conduction_spin_splitting_coefficient_α_eV_Å": 0}, "structure": {"cell": {"a": 6.491, "b": 7.612, "c": 7.876, "alpha": 126.62, "beta": 90.72, "gamma": 101.41}, "sites": [["K", "2i", 0.2029, 0.3638, 0.7331], ["Sc", "1a", 0, 0, 0], ["H", "1g", 0, 0.5, 0.5], ["Br", "2i", 0.1925, 0.7498, 0.6559], ["Br", "2i", 0.2174, 0.919, 0.2226], ["Br", "2i", 0.303, 0.3533, 0.1292]], "relaxed_in": "r²SCAN+rVV10", "starting_structure": "a calculated one from the Alexandria database"}, "ground_state": {"method": "r²SCAN+rVV10", "program": "dft", "energy_above_hull_meV_per_atom": 42, "magnetic_order": "none"}, "notes_on_the_results": {"notes": ["Without the coupling, the conduction edge at Γ has three levels within 274 meV. With it, the second pair of levels there lies 157 meV higher than the first, and the third 277 meV higher. The closest fit to one threefold level has a split-off energy of 38 meV. That doesn't count as a value, since unrelated levels can fit so small an energy by chance.", "Without the coupling, the valence edge isn't a threefold level that lies clear of the other bands, so it gets no split-off energy.", "The remaining notes are on the crystal's structure and ground state.", "The crystal's relaxation moved far from the starting structure."]}, "run_times": {"this_property": ["r²SCAN single point (10 atoms, 36 k-points): 10 s on 4 vCPUs (Intel Xeon).", "r²SCAN single point (10 atoms, 144 k-points): 13 s on 16 vCPUs (Intel Xeon).", "r²SCAN single point with band energies (10 atoms, 36 k-points, bands at 101 k-points): 9 s on 16 vCPUs (Intel Xeon).", "r²SCAN single point with band energies, 2 runs (10 atoms, 36 k-points): 19 s (bands at 15 k-points) and 22 s (bands at 53 k-points) on 4 vCPUs (Intel Xeon).", "r²SCAN+SOC single point with band energies (10 atoms, 36 k-points, with a search for the band edges over many further k-points): 15 s on 16 vCPUs (Intel Xeon).", "Together these used 13 vCPU-minutes."]}}